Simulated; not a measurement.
{"formula": "SrMg2GeSi", "space_group": "I4mm", "property": "electric field gradients and quadrupole couplings", "method": {"name": "r²SCAN", "program": "dft", "known_error": "In our tests on 74 crystals, 83 quadrupole couplings of various elements lay typically 10% from the measured ones, and within 25% four times in five, though small ones can be far off."}, "notes": ["The gradients are for atoms at rest. Vzz is the tensor's principal value of largest size. A coupling is the size of eQVzz/h, for the isotope's tabulated quadrupole moment Q (Stone, IAEA, INDC(NDS)-0833, 2021)."], "caution": "Some of these results are doubtful; see the notes after them.", "structure": {"cell": {"a": 4.507, "c": 11.294}, "sites": [["Sr", "2a", 0, 0, 0], ["Mg", "4b", 0, 0.5, 0.2492], ["Ge", "2a", 0, 0, 0.3896], ["Si", "2a", 0, 0, 0.6121]], "relaxed_in": "r²SCAN", "starting_structure": "a calculated one from the Open Quantum Materials Database"}, "values": {"sites": {"Sr": {"Vzz_1e21_V_per_m2": 2.21, "asymmetry": 0.0, "isotope": "87Sr", "quadrupole_coupling_size_MHz": 16.3, "highest_NQR_line_MHz": 2.71}, "Mg": {"Vzz_1e21_V_per_m2": 0.32, "asymmetry": 0.88, "Vzz_axis": "at right angles to c", "isotope": "25Mg", "quadrupole_coupling_size_MHz": 1.54, "highest_NQR_line_MHz": 0.416}, "Ge": {"Vzz_1e21_V_per_m2": 9.74, "asymmetry": 0.0, "isotope": "73Ge", "quadrupole_coupling_size_MHz": 46.2, "highest_NQR_line_MHz": 7.69}, "Si": {"Vzz_1e21_V_per_m2": 3.86, "asymmetry": 0.0}}}, "ground_state": {"method": "r²SCAN", "program": "dft", "energy_above_hull_meV_per_atom": 10, "magnetic_order": "none"}, "notes_on_the_results": {"notes": ["At Sr, Ge and Si, a coarser mesh of k-points may change the gradient by up to a quarter, or by 0.04 × 10²¹ V/m² where it is small.", "Where the asymmetry is near 1, Vzz's sign and axis say little."]}, "run_times": {"this_property": ["r²SCAN single point with electric field gradients (5 atoms, 3,888 k-points): 12 s on 16 vCPUs (AMD EPYC).", "r²SCAN single point with electric field gradients (5 atoms, 1,600 k-points): 11 s on 4 vCPUs (AMD EPYC).", "Together these used 3.9 vCPU-minutes."]}}